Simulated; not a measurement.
{"subject": "A step of wet etching: the Si–H bond of Si(GeH₃)₂(OH)–H, attacked in water by HF, with 3 further water molecules", "context": "The cluster is a free molecule that stands for one site of SiGe, with no lattice to hold it. The etchant is met in dilute HF. Clusters and etchants are crossed systematically, so this needn't be a workable etch, and one step's rate isn't a film's etch rate.", "cluster_smiles": "O[Si:1]([GeH3])([GeH3])[H:2]", "etchant_smiles": "[FH:3]", "numbered_atoms": "1 is the centre, 2 leaves it, and 3 or an atom like it attacks. Protons on N, O, S and halogens are free to move, so the names are of the starting forms.", "total_charge": 0, "method": {"search": "A learned potential (OrbMol-v2), with a correction for the solvent that we fitted to DFT, searched at random for the complexes, intermediates and saddles, with protons passing directly or by way of the other molecules. It kept only paths on which the named etchant breaks the named bond, though a water may bind the centre too, and which leave the cluster's other bonds whole. So an attack by another of the molecules, on another bond or on a capping group may be faster. Most of that search ran on a quicker network that we taught to copy the potential, which then refined the lowest. All structures are closed shells, so no path by way of radicals, or of the solid's own electrons and holes, was searched.", "structures_and_vibrations": "B3LYP-D4 in PySCF, in a C-PCM continuum of water with SMD's radii (but at least 2 Å for metals), then converged the lowest candidates, followed each saddle downhill to both its ends by relaxations in short steps, and gave the vibrations, by differences of its forces. Its basis is def2-SVP on H to F, and def2-TZVP on heavier atoms without the main groups' f functions, with diffuse functions on N, chalcogens and halogens. Every structure, vibration and energy here is from DFT or beyond. ", "energies": "Final energies are single points by PySCF, in the def2-TZVPD basis with density fitting, in SMD's continuum of water at 25 °C, with SMD18's radii for Br and I and at least 2 Å for each metal. Elements past Kr have def2's scalar-relativistic core potentials, and there is no other relativity, no spin–orbit coupling and no counterpoise correction. The second continuum is C-PCM, with 1.2 times the van der Waals radii (1.32 Å for H, and at least 2.4 Å for metals) and no surface tensions. The values in a vacuum are on the same structures. There most ions with two or more negative charges don't bind their last electrons, which only the basis holds in. CCSD(T) is a composite estimate of its basis limit in a vacuum, with ωB97M-V's solvation energy added: Hartree–Fock in quadruple zeta, MP2's correlation extrapolated from triple and quadruple zeta (both by PySCF), and Psi4's DLPNO-CCSD(T) less its local MP2 in triple zeta, with its normal cut-offs, but for a tight one on pairs and looser ones on triples. The bases are jun-cc-pV(n+d)Z for H, B to F and Al to Cl, cc-pwCVnZ for the d block, and aug-cc-pwCVnZ less its highest diffuse shell for the heavier p block, with core potentials from Cu on. The d block's outer cores and the heavier p block's d shells are correlated, and other cores are frozen. On 14 small reactions of ours, the local approximation was 0.014 eV (0.6% of their mean size) from canonical CCSD(T) on average, and at most 0.04 eV (3%), and bound every complex a little too weakly.", "charges_and_bond_orders": "Charges, Wiberg's bond orders (both in intrinsic atomic orbitals) and frontier levels are ωB97M-V's in SMD. Atoms are numbered by their lines in that point's own structure, and angles are in degrees.", "free_energies": "A free energy adds to each method's energy the zero-point and thermal terms of a rigid rotor and harmonic oscillator, with Grimme's free-rotor entropy for soft modes, at 1 mol/L. Each state is the lowest arrangement that was found for it, with no symmetry number or entropy of conformers, so values are for one bond. Changes of conformer and of hydrogen bonds, the moves of protons away from an intermediate's centre or within the reactants' and products' complexes, and a metal's uptake of water are all taken to be fast.", "barriers_and_rates": "The barrier is the largest rise in free energy along the path, from the separate reactants, their complex, or any intermediate that is reached before that rise's top. B3LYP-D4, with estimated thermal terms, judges which minima off the path are so reached. But where such a minimum seemed deep enough to raise the barrier, and its way in lay within about 30 kJ/mol of that top, ωB97M-V at 25 °C settles it for all methods. Every method's barrier is along the path that is lowest by ωB97M-V, which needn't be its own lowest. Rates are Eyring's, with no tunnelling or recrossing. The continuum is that of pure water at 25 °C at every temperature, which is a rough stand-in for a hot or concentrated bath, and its own entropy is counted in the energy. Bringing molecules together costs a gas's entropy here, so a barrier from the separate reactants probably grows too fast with temperature, by roughly 15 kJ/mol in 100 K, and these rates give no reliable activation energy."}, "known_errors": "These calculations missed their check against measurements, in every method. On 31 measured rates of molecules in water, ωB97M-V's barriers are 13 kJ/mol (17%) off on average, which is over a hundredfold in rate. It orders 49 of 53 clearly different pairs of molecules' rates rightly, but its differences are about as far off as the measured ones are large. Against 19 etch rates of Si, Ge and their compounds, each taken as one site's barrier, it's 27 kJ/mol (30%) off, and orders only 16 of 21 clear pairs rightly, so it doesn't predict selectivities. Its 22 activation energies are 30 kJ/mol (51%) too low on average. No molecule tested an oxidation, fluoride's attack on Si, or any bond of Si or Ge but Si–O, and nothing tested HfO₂, ZrO₂, a low-k film or any III–V compound but AlN. For Si–Si and Si–H bonds, ωB97M-V's barriers are 4 kJ/mol (5%) off on average against five etch rates of silicon, in baths with no oxidant. In our own tests, three new searches in place of the one, with an earlier and less thorough way of following them up, moved 102 barriers by 4 kJ/mol (6%) on average, 13 of them by over 10, and by at most 26. Converging and vibrating the structures again in a triple-zeta basis on every atom moved 21 smaller cases' barriers by 1.2 kJ/mol (1.4%) on average, and by at most 4. The forces leave out the grid's response. Adding it, on a finer grid, moved 34 structures' free energies by 0.3 kJ/mol on average (0.4% of a typical barrier), and by at most 3.", "separate_reactants": {"about": "The zero of every level is the cluster alone at 1 mol/L, and the etchant together with its waters at 1 mol/L, each in the continuum.", "cluster": {"centre": "Si2", "centre's_charge": 0.78, "centre's_neighbours": [{"atoms": "Si2–H6", "group": "H, which leaves", "length_ang": 1.485, "bond_order": 0.93, "charge": -0.14}, {"atoms": "Si2–O1", "group": "OH", "length_ang": 1.675, "bond_order": 0.74, "charge": -0.91, "hydrogen_bonds_accepted": 0, "angle_from_the_leaving_atom": 104}, {"atoms": "Si2–Ge3", "group": "GeH₃", "length_ang": 2.397, "bond_order": 0.95, "charge": 0.18, "angle_from_the_leaving_atom": 110}, {"atoms": "Si2–Ge4", "group": "GeH₃", "length_ang": 2.397, "bond_order": 0.95, "charge": 0.18, "angle_from_the_leaving_atom": 110}], "highest_filled_eV": -9.087, "lowest_empty_eV": 0.9}, "etchant_with_its_waters": {"molecules": "HF + 3 H₂O", "highest_filled_eV": -11.694}}, "mechanism": "associative: the centre takes a new group, and the bond breaks afterwards", "lowest_path_found": [{"point": "the reactants' complex", "molecules": "Ge₂SiH₈O + HF + 3 H₂O", "free_energy_at_25_C_kJ_per_mol": {"ωB97M-V": 16.0, "PBE0-D3(BJ)": 11.8, "r²SCAN-D4": 12.4, "LC-ωPBE-D3(BJ)": 14.0, "ωB97M-V in C-PCM": 25.8}, "energy_without_thermal_terms_by_ωB97M-V_kJ_per_mol": -37.6, "centre": "Si2", "centre's_charge": 0.76, "centre's_neighbours": [{"atoms": "Si2–H5", "group": "H, which leaves", "length_ang": 1.49, "bond_order": 0.9, "charge": -0.16}, {"atoms": "Si2–O1", "group": "OH", "length_ang": 1.671, "bond_order": 0.75, "charge": -0.9, "hydrogen_bonds_accepted": 1, "angle_from_the_leaving_atom": 109}, {"atoms": "Si2–Ge3", "group": "GeH₃", "length_ang": 2.395, "bond_order": 0.96, "charge": 0.18, "angle_from_the_leaving_atom": 109}, {"atoms": "Si2–Ge4", "group": "GeH₃", "length_ang": 2.393, "bond_order": 0.96, "charge": 0.19, "angle_from_the_leaving_atom": 109}]}, {"point": "saddle 1", "what": "Between the two ends of its descents, Si2–F6 forms, H21 moves from F6 to O8 and H23 moves from O8 to O7.", "unstable_mode_per_cm": "537i", "that_mode_mostly_changes": ["O8–H23", "O7–H23"], "free_energy_at_25_C_kJ_per_mol": {"ωB97M-V": 55.8, "PBE0-D3(BJ)": 58.0, "r²SCAN-D4": 50.3, "LC-ωPBE-D3(BJ)": 55.9, "ωB97M-V in C-PCM": 61.6}, "energy_without_thermal_terms_by_ωB97M-V_kJ_per_mol": 2.6, "centre": "Si2", "centre's_charge": 0.8, "centre's_neighbours": [{"atoms": "Si2–H5", "group": "H, which leaves", "length_ang": 1.481, "bond_order": 0.91, "charge": -0.17}, {"atoms": "Si2–O1", "group": "OH", "length_ang": 1.777, "bond_order": 0.56, "charge": -0.91, "hydrogen_bonds_accepted": 1, "angle_from_the_leaving_atom": 90}, {"atoms": "Si2–Ge3", "group": "GeH₃", "length_ang": 2.4, "bond_order": 0.93, "charge": 0.16, "angle_from_the_leaving_atom": 123}, {"atoms": "Si2–Ge4", "group": "GeH₃", "length_ang": 2.392, "bond_order": 0.95, "charge": 0.19, "angle_from_the_leaving_atom": 118}, {"atoms": "Si2–F6", "group": "F", "length_ang": 2.001, "bond_order": 0.28, "charge": -0.66, "hydrogen_bonds_accepted": 1, "angle_from_the_leaving_atom": 82}], "other_changing_bonds": [{"atoms": "F6–H21", "length_ang": 1.505, "bond_order": 0.16}, {"atoms": "O7–H23", "length_ang": 1.194, "bond_order": 0.43}, {"atoms": "O8–H23", "length_ang": 1.226, "bond_order": 0.41}], "other_imaginary_modes_counted_as_real_per_cm": ["23i"]}, {"point": "intermediate 1", "what": "an adduct", "molecules": "Ge₂SiH₈OF⁻ + H₃O⁺ + 2 H₂O", "free_energy_at_25_C_kJ_per_mol": {"ωB97M-V": 54.8, "PBE0-D3(BJ)": 54.8, "r²SCAN-D4": 47.6, "LC-ωPBE-D3(BJ)": 60.2, "ωB97M-V in C-PCM": 67.1}, "energy_without_thermal_terms_by_ωB97M-V_kJ_per_mol": -6.8, "centre": "Si2", "centre's_charge": 0.98, "centre's_neighbours": [{"atoms": "Si2–H5", "group": "H, which leaves", "length_ang": 1.49, "bond_order": 0.87, "charge": -0.19}, {"atoms": "Si2–O1", "group": "OH", "length_ang": 1.714, "bond_order": 0.66, "charge": -0.87, "hydrogen_bonds_accepted": 1, "angle_from_the_leaving_atom": 120}, {"atoms": "Si2–Ge3", "group": "GeH₃", "length_ang": 2.41, "bond_order": 0.9, "charge": 0.12, "angle_from_the_leaving_atom": 117}, {"atoms": "Si2–Ge4", "group": "GeH₃", "length_ang": 2.509, "bond_order": 0.77, "charge": 0.02, "angle_from_the_leaving_atom": 93}, {"atoms": "Si2–F6", "group": "F", "length_ang": 1.828, "bond_order": 0.36, "charge": -0.65, "hydrogen_bonds_accepted": 1, "angle_from_the_leaving_atom": 89}]}, {"point": "saddle 2", "what": "Between the two ends of its descents, Si2–H5 breaks and H23 moves from O9 to H5.", "unstable_mode_per_cm": "986i", "that_mode_mostly_changes": ["O9–H23", "H5–H23"], "free_energy_at_25_C_kJ_per_mol": {"ωB97M-V": 69.7, "PBE0-D3(BJ)": 63.3, "r²SCAN-D4": 51.4, "LC-ωPBE-D3(BJ)": 72.2, "ωB97M-V in C-PCM": 74.6}, "energy_without_thermal_terms_by_ωB97M-V_kJ_per_mol": 22.7, "centre": "Si2", "centre's_charge": 1.06, "centre's_neighbours": [{"atoms": "Si2–H5", "group": "H, which leaves", "length_ang": 1.762, "bond_order": 0.37, "charge": -0.28}, {"atoms": "Si2–O1", "group": "OH", "length_ang": 1.697, "bond_order": 0.69, "charge": -0.87, "hydrogen_bonds_accepted": 1, "angle_from_the_leaving_atom": 85}, {"atoms": "Si2–Ge3", "group": "GeH₃", "length_ang": 2.395, "bond_order": 0.91, "charge": 0.17, "angle_from_the_leaving_atom": 81}, {"atoms": "Si2–Ge4", "group": "GeH₃", "length_ang": 2.396, "bond_order": 0.91, "charge": 0.16, "angle_from_the_leaving_atom": 86}, {"atoms": "Si2–F6", "group": "F", "length_ang": 1.715, "bond_order": 0.48, "charge": -0.65, "hydrogen_bonds_accepted": 0, "angle_from_the_leaving_atom": 177}], "other_changing_bonds": [{"atoms": "H5–H23", "length_ang": 1.016, "bond_order": 0.38}, {"atoms": "O9–H23", "length_ang": 1.22, "bond_order": 0.43}]}, {"point": "the products' complex", "molecules": "Ge₂SiH₇OF + H₂ + 3 H₂O", "free_energy_at_25_C_kJ_per_mol": {"ωB97M-V": -72.5, "PBE0-D3(BJ)": -61.3, "r²SCAN-D4": -72.1, "LC-ωPBE-D3(BJ)": -65.6, "ωB97M-V in C-PCM": -69.7}, "energy_without_thermal_terms_by_ωB97M-V_kJ_per_mol": -104.1, "centre": "Si2", "centre's_charge": 1.18, "centre's_neighbours": [{"atoms": "Si2–H5", "group": "H₂, which leaves", "length_ang": 3.786, "bond_order": 0, "charge": -0.0}, {"atoms": "Si2–O1", "group": "OH", "length_ang": 1.644, "bond_order": 0.8, "charge": -0.9, "hydrogen_bonds_accepted": 1}, {"atoms": "Si2–Ge3", "group": "GeH₃", "length_ang": 2.392, "bond_order": 0.94, "charge": 0.19}, {"atoms": "Si2–Ge4", "group": "GeH₃", "length_ang": 2.399, "bond_order": 0.92, "charge": 0.16}, {"atoms": "Si2–F6", "group": "F", "length_ang": 1.642, "bond_order": 0.59, "charge": -0.59, "hydrogen_bonds_accepted": 0}], "imaginary_modes_counted_as_real_per_cm": ["14i"]}], "barrier": {"at_25_C_kJ_per_mol": {"ωB97M-V": 69.7, "PBE0-D3(BJ)": 63.3, "r²SCAN-D4": 51.4, "LC-ωPBE-D3(BJ)": 72.2, "ωB97M-V in C-PCM": 74.6}, "range_over_the_methods_kJ_per_mol": 23.2, "that_range_as_percent_of_ωB97M-V's_barrier": 33, "by_ωB97M-V_it_runs": "from the separate reactants to saddle 2", "its_parts_by_ωB97M-V_kJ_per_mol": {"energy_in_a_vacuum": 24.8, "the_continuum": -2.1, "zero_point_energy": -3.7, "thermal_enthalpy": 0.7, "minus_T_times_entropy": 50.0}, "the_same_rise_by_the_structures'_B3LYP-D4_kJ_per_mol": 79.7}, "rates": [{"celsius": 25, "barrier_by_ωB97M-V_kJ_per_mol": 69.7, "log10_of_the_rate_per_second_with_1_mol_per_L_of_etchant": {"ωB97M-V": 0.6, "PBE0-D3(BJ)": 1.7, "r²SCAN-D4": 3.8, "LC-ωPBE-D3(BJ)": 0.1, "ωB97M-V in C-PCM": -0.3}, "log10_of_the_dilute_rate_constant_from_the_separate_reactants_by_ωB97M-V_L_per_mol_s": 0.6}, {"celsius": 80, "barrier_by_ωB97M-V_kJ_per_mol": 79.4, "log10_of_the_rate_per_second_with_1_mol_per_L_of_etchant": {"ωB97M-V": 1.1, "PBE0-D3(BJ)": 2.1, "r²SCAN-D4": 3.8, "LC-ωPBE-D3(BJ)": 0.8, "ωB97M-V in C-PCM": 0.4}}], "other_minima": [{"point": "intermediate 2", "what": "an adduct", "molecules": "Ge₂SiH₉OF + 3 H₂O", "free_energy_at_25_C_kJ_per_mol": {"ωB97M-V": 13.3, "PBE0-D3(BJ)": 24.1, "r²SCAN-D4": 24.9, "LC-ωPBE-D3(BJ)": 18.0, "ωB97M-V in C-PCM": 24.0}, "energy_without_thermal_terms_by_ωB97M-V_kJ_per_mol": -36.2, "centre": "Si2", "centre's_charge": 0.78, "centre's_neighbours": [{"atoms": "Si2–H5", "group": "H, which leaves", "length_ang": 1.478, "bond_order": 0.92, "charge": -0.15}, {"atoms": "Si2–O1", "group": "OH₂", "length_ang": 2.26, "bond_order": 0.23, "charge": -0.76, "hydrogen_bonds_accepted": 0, "angle_from_the_leaving_atom": 79}, {"atoms": "Si2–Ge3", "group": "GeH₃", "length_ang": 2.39, "bond_order": 0.96, "charge": 0.21, "angle_from_the_leaving_atom": 118}, {"atoms": "Si2–Ge4", "group": "GeH₃", "length_ang": 2.392, "bond_order": 0.96, "charge": 0.21, "angle_from_the_leaving_atom": 117}, {"atoms": "Si2–F6", "group": "F", "length_ang": 1.72, "bond_order": 0.47, "charge": -0.62, "hydrogen_bonds_accepted": 1, "angle_from_the_leaving_atom": 96}]}], "net_reaction": {"about": "That bond's reaction with the neutral reagent, between separate molecules in the continuum with no explicit water, each at 1 mol/L but for water, which is pure. Against eight measured equilibria, ωB97M-V's net reactions are 28 kJ/mol (109%) too favourable for the four in which HF replaces a borate's OH, and 6 (47%) off on average for the rest. Against the NBS tables (Wagman et al., J. Phys. Chem. Ref. Data 11, Suppl. 2, 1982), ωB97M-V in SMD hydrates a lone HF 14 kJ/mol (43%) too weakly, and a water 4 kJ/mol (16%) too strongly, which by itself makes the side with HF too high.", "smiles": "F + O[SiH]([GeH3])[GeH3] >> O[Si](F)([GeH3])[GeH3] + [H][H]", "free_energy_at_25_C_kJ_per_mol": {"ωB97M-V": -109.9, "PBE0-D3(BJ)": -98.8, "r²SCAN-D4": -114.3, "LC-ωPBE-D3(BJ)": -104.0, "CCSD(T)": -106.7, "ωB97M-V in C-PCM": -113.0}, "energy_without_thermal_terms_by_ωB97M-V_kJ_per_mol": -106.1}, "other_saddles_or_held_points": {"about": "These are the structures' own B3LYP-D4 energies, with no thermal terms, above the reactants' complex. None is on the paths above.", "list": [{"between": ["the reactants' complex", "intermediate 2"], "is_a_saddle": true, "energy_kJ_per_mol": 62.9, "changing_bonds_ang": ["O–H 1.60", "Si–F 1.86", "F–H 1.51", "O–H 1.28", "O–H 1.14"]}, {"between": ["the products' complex", "intermediate 2"], "is_a_saddle": true, "energy_kJ_per_mol": 79.7, "changing_bonds_ang": ["Si–H 1.71", "H–H 1.05", "O–H 1.55", "O–H 1.03", "O–H 1.18"]}]}, "starts_in_the_search": 9509, "series": ["Si–H, with OH or GeH₃ on the centre, in which what changes is the number of GeH₃ groups on the centre", "M(OH)–H with two M′H₃ groups, in which what changes is the elements M and M′", "Si(GeH₃)₂(OH)–H with each etchant"], "structures_ang": {"the separate cluster": ["O -0.888 0.195 2.021", "Si 0.234 -0.151 0.826", "Ge 0.859 1.815 -0.393", "Ge -0.575 -1.838 -0.672", "H -1.759 0.521 1.744", "H 1.406 -0.667 1.578", "H 1.937 1.473 -1.443", "H 1.424 2.909 0.540", "H -0.359 2.405 -1.136", "H -1.830 -1.343 -1.421", "H -0.950 -3.135 0.079", "H 0.502 -2.183 -1.724"], "the reactants' complex": ["O 0.496 -1.161 -1.130", "Si -0.344 -1.692 0.213", "Ge 0.628 -0.846 2.231", "Ge -2.617 -0.966 0.029", "H -0.316 -3.182 0.247", "F 2.032 2.413 0.106", "O -0.659 0.951 -2.447", "O -0.349 2.390 -0.223", "O 2.877 -0.080 -0.629", "H 1.415 -0.794 -0.971", "H -0.089 -1.462 3.453", "H 0.475 0.686 2.314", "H 2.131 -1.185 2.339", "H -3.182 -1.213 -1.387", "H -2.741 0.541 0.335", "H -3.499 -1.731 1.039", "H 1.006 2.400 -0.020", "H -0.264 0.120 -2.088", "H -1.578 0.724 -2.657", "H -0.784 1.890 0.488", "H -0.537 1.878 -1.064", "H 2.644 0.827 -0.332", "H 3.256 -0.508 0.155"], "saddle 1": ["O 1.793 1.061 0.613", "Si 0.292 0.190 0.996", "Ge -1.210 1.499 -0.342", "Ge 0.143 0.542 3.357", "H 0.898 -1.072 0.513", "F -1.312 -0.986 1.215", "O 0.050 -1.393 -2.607", "O -1.312 -2.395 -0.877", "O 2.011 0.221 -1.967", "H 1.771 2.022 0.741", "H -0.543 2.758 -0.958", "H -1.824 0.708 -1.523", "H -2.411 2.007 0.495", "H 0.440 -0.751 4.157", "H 1.131 1.618 3.876", "H -1.274 0.997 3.782", "H 2.007 0.608 -1.051", "H -0.549 -0.866 -3.162", "H 0.786 -0.761 -2.302", "H -0.952 -3.269 -0.654", "H -1.336 -1.856 -0.013", "H 1.999 0.984 -2.567", "H -0.597 -1.867 -1.722"], "intermediate 1": ["O 1.265 -0.653 -1.159", "Si -0.367 -1.165 -1.056", "Ge -1.935 -0.251 0.529", "Ge -0.927 0.555 -2.794", "H -0.837 -2.298 -1.904", "F 0.181 -2.383 0.192", "O 1.074 1.150 2.219", "O 1.681 1.785 -0.120", "O 1.313 -1.351 2.360", "H 1.875 -1.201 -0.637", "H -2.036 -0.962 1.904", "H -1.626 1.238 0.832", "H -3.362 -0.255 -0.080", "H -0.163 0.408 -4.153", "H -0.653 2.048 -2.409", "H -2.426 0.584 -3.239", "H 0.868 -1.793 1.594", "H 0.140 1.383 2.371", "H 1.313 1.450 1.228", "H 1.030 2.393 -0.507", "H 1.557 0.925 -0.608", "H 1.148 0.102 2.282", "H 0.887 -1.708 3.155"], "saddle 2": ["O -1.872 0.787 0.818", "Si -1.377 0.329 -0.739", "Ge -2.372 -1.596 -1.759", "Ge 0.742 1.153 -1.495", "H -0.456 -0.927 0.084", "F -2.348 1.513 -1.513", "O 3.395 -0.587 0.645", "O -0.025 1.279 2.786", "O 1.009 -0.923 1.774", "H 3.942 -1.389 0.669", "H -1.263 -2.492 -2.361", "H -3.108 -2.452 -0.700", "H -3.387 -1.292 -2.887", "H 1.660 -0.014 -1.932", "H 0.655 2.144 -2.680", "H 1.479 1.885 -0.347", "H -2.547 1.485 0.809", "H 3.246 -0.416 -0.300", "H 1.915 -0.792 1.364", "H -0.733 1.217 2.097", "H 0.467 2.087 2.573", "H 0.763 -0.069 2.247", "H 0.216 -0.930 0.846"], "the products' complex": ["O -0.542 1.100 -0.637", "Si -1.095 -0.422 -0.919", "Ge -0.566 -0.975 -3.186", "Ge -0.317 -1.965 0.745", "H -2.687 0.176 2.464", "F -2.732 -0.388 -0.794", "O 2.387 0.680 1.684", "O -0.112 1.781 1.867", "O 2.263 1.299 -1.014", "H 1.283 1.340 -1.031", "H 0.960 -1.129 -3.335", "H -1.050 0.132 -4.144", "H -1.236 -2.305 -3.582", "H -0.711 -1.502 2.162", "H -0.912 -3.366 0.500", "H 1.220 -2.070 0.674", "H -0.447 1.399 0.321", "H 2.308 -0.285 1.727", "H 0.782 1.358 1.944", "H -0.694 1.271 2.453", "H -3.105 0.794 2.615", "H 2.445 0.881 0.718", "H 2.557 2.196 -1.233"], "intermediate 2": ["O -0.658 -0.735 -1.173", "Si 0.207 -0.338 0.877", "Ge -1.829 0.883 1.150", "Ge 2.030 0.687 -0.286", "H 0.141 -1.815 0.874", "F 0.819 -0.176 2.477", "O 0.960 -2.562 -2.396", "O -0.799 1.445 -2.821", "O -0.802 -0.105 4.756", "H -0.718 0.036 -1.792", "H -1.822 1.713 2.454", "H -2.054 1.856 -0.026", "H -3.045 -0.068 1.204", "H 3.178 1.065 0.678", "H 1.574 1.984 -0.991", "H 2.613 -0.243 -1.373", "H 1.849 -2.320 -2.092", "H 0.831 -3.470 -2.078", "H -0.112 -1.416 -1.641", "H -0.565 1.234 -3.739", "H -0.073 2.010 -2.509", "H -1.520 0.476 4.463", "H -0.205 -0.142 3.983"]}, "run_times": ["search by a learned potential (OrbMol-v2) plus a model of solvation, 4 runs (11 to 23 atoms): 19 to 1,068 s each on 16 vCPUs (AMD EPYC, Intel Xeon).", "convergence of saddles, with the descents to their ends, by B3LYP-D4 in C-PCM water, in PySCF, 4 runs (23 atoms): 607 to 650 s each on 8 vCPUs (AMD EPYC).", "relaxation of the lowest candidates by B3LYP-D4 in C-PCM water, in PySCF, 4 runs (23 atoms): 218 to 407 s each on 8 vCPUs (AMD EPYC).", "vibrations by B3LYP-D4 in C-PCM water, in PySCF, 7 runs (12 to 23 atoms): 107 to 831 s each on 16 vCPUs (AMD EPYC, Intel Xeon).", "def2-TZVPD single points in PySCF, in four functionals in SMD water, and in ωB97M-V also in C-PCM and a vacuum, 13 runs (2 to 23 atoms): 5 to 644 s each on 4 vCPUs (AMD EPYC, Intel Xeon).", "relaxation of the lowest candidates by B3LYP-D4 in C-PCM water, in PySCF, 5 runs (2 to 12 atoms): 12 to 159 s each on 4 vCPUs (AMD EPYC).", "vibrations by B3LYP-D4 in C-PCM water, in PySCF, 4 runs (2 to 12 atoms): 4 to 295 s each on 4 vCPUs (AMD EPYC).", "search by a learned potential (OrbMol-v2) plus a model of solvation, 2 runs (2 atoms): 11 to 13 s each on 4 vCPUs (AMD EPYC)."]}